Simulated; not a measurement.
{"formula": "Y2Ag3ScS6", "space_group": "C2/m", "property": "effective masses", "method": {"name": "r²SCAN without spin–orbit coupling or phonons, as the bare bands' conductivity masses, averaged over each edge's carriers at 300 K", "program": "The DFT code and BoltzTraP2 26.3.1", "known_error": "In our tests against HSE06 with spin–orbit coupling, r²SCAN's mean masses were 8% off for the electrons of 12 semiconductors and 13% off for the holes of nine, which were mostly too light."}, "notes": ["A carrier's mass is the harmonic mean over directions.", "The distance to the next band is the least at one k-point, among the states within 0.1 eV of the edge.", "Coordinates of k are in the reciprocal axes of the conventional cell.", "The remaining notes are on the crystal's structure and ground state.", "r²SCAN puts Cu's and Ag's filled d levels too high, so such a compound's gap is typically 0.6 to 1.1 eV too narrow, and can close."], "caution": "The crystal's structure or ground state is in some doubt; see the notes after the results.", "structure": {"cell": {"a": 15.655, "b": 3.93, "c": 8.898, "beta": 104.52}, "sites": [["Ag", "2a", 0, 0, 0], ["Ag", "4i", 0.332, 0, 0.706], ["Y", "4i", 0.3379, 0, 0.1757], ["Sc", "2c", 0, 0, 0.5], ["S", "4i", 0.1584, 0, 0.0422], ["S", "4i", 0.1689, 0, 0.6191], ["S", "4i", 0.4871, 0, 0.6903]], "relaxed_in": "r²SCAN", "starting_structure": "a calculated one from the Alexandria database"}, "values": {"electron_mass_mₑ": 1.0, "electron_masses_by_direction_mₑ": {"at 19° from [101]": 0.6, "along b": 1.1, "at 12° from [10−1]": 3.8}, "electron_density_of_states_mass_mₑ": 2.9, "effective_density_of_conduction_states_at_300_K_per_cm3": 1.3e+20, "conduction_bottom_at": "zone-boundary point k = (0.5, 0.5, −0.5)", "distance_to_the_next_conduction_band_eV": 0.08, "hole_mass_mₑ": 0.66, "hole_masses_by_direction_mₑ": {"at 24° from c": 0.35, "along b": 0.93, "at 6° from [101]": 1.8}, "hole_density_of_states_mass_mₑ": 0.82, "effective_density_of_valence_states_at_300_K_per_cm3": 1.9e+19, "valence_top_at": "zone-boundary point k = (1, 0, −0.5)", "distance_to_the_next_valence_band_eV": 0.24}, "ground_state": {"method": "r²SCAN", "program": "dft", "energy_above_hull_meV_per_atom": 38, "magnetic_order": "none"}, "notes_on_the_results": {"notes": ["The remaining notes are on the crystal's structure and ground state.", "The crystal's relaxation moved far from the starting structure."]}, "run_times": {"this_property": ["r²SCAN single point with band energies, 5 runs (12 atoms, 36 k-points): from 7 s (bands at 64 k-points) to 23 s (bands at 285 k-points) on 16 vCPUs (AMD EPYC), summing to 72 s.", "r²SCAN single point with band energies (12 atoms, 36 k-points, bands at 22 k-points): 11 s on 4 vCPUs (AMD EPYC).", "BoltzTraP2, band interpolation and Boltzmann transport (12 atoms, 5 bands, 600 irreducible k-points): 25 s on 4 vCPUs (AMD EPYC).", "Together these used 22 vCPU-minutes."]}}